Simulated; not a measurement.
{"material": "CaSn₀.₅Ti₀.₅O₃/Ba₀.₅Sr₀.₅GeO₃ on CaSn₀.₅Ti₀.₅O₃(001)", "family": "junctions of perovskite oxides", "design": {"substrate": "CaSn0.5Ti0.5O3", "face": "001", "first": "CaSn0.5Ti0.5O3", "second": "Ba0.5Sr0.5GeO3"}, "junction": "CaSn₀.₅Ti₀.₅O₃/Ba₀.₅Sr₀.₅GeO₃ on CaSn₀.₅Ti₀.₅O₃(001)", "structure": "perovskite", "substrate": "CaSn₀.₅Ti₀.₅O₃", "face": "(001)", "method": {"program": "dft", "version": "0.2.0 for most permittivities and relaxations of superlattices", "settings": "PAW at 520 eV. Each layer is relaxed in r²SCAN as a strained bulk crystal. Its band edges are those of a dielectric-dependent hybrid, which is PBE0 with its share of exact exchange set once to the inverse of the layer's electronic permittivity in r²SCAN. r²SCAN adds the shifts from a finer k-mesh and from spin–orbit coupling. The potentials at the atoms of an r²SCAN superlattice line up the two layers, whose middles are held while the interfaces relax, and the barriers are the mean of its two interfaces'."}, "check_against_measurements": {"summary": "The barrier for holes was compared with five measured junctions (Schafranek et al., 2011; Treske et al., 2015; Baniecki et al., 2017; Kim et al., 2019; Hoffmann et al., 2026), which are too few for a verdict. Two of the five are photoemission values that their authors think 0.3 and 0.4 eV too small, and two more junctions were left out since laboratories disagree. Its mean error was 0.58 eV in a value, more than the measured values' mean size of 0.34 eV, and 0.43 eV in a change between two junctions, which beats predicting no change (0.73 eV) only through one of the five. Two barriers calculated as 1.1 eV were measured as 0.16 and 0.30 eV, and one calculated as −0.54 eV as 0.15 eV. HSE06, which hadn't been chosen beforehand, did better on the same five, with 0.37 eV in a value and 0.16 eV in a change. The barrier for electrons did worse than predicting no change, with a mean error of 1.2 eV on six junctions, whose values were derived from valence offsets and gaps, or from tunnelling fits that their authors call underestimates (Kim et al., 2017 and 2019; Cho et al., 2021). Alloys and the gaps are unchecked.", "properties": {"barrier for holes": {"bar": "missed, with too few cases, an error in a change of 0.43 eV, against a bar of 0.35 and 0.73 for predicting no change, and an error in a value of 0.58 eV, against a bar of 0.17", "least_change_taken_as_resolved": "0.75 eV"}}, "failed": {"barrier for electrons": "an error in a change of 0.83 eV, against a bar of 0.13 and 0.27 for predicting no change"}}, "warnings": "An alloy is one small ordered cell, the interfaces are undoped, and the atoms don't vibrate. Whether a layer could be grown, or would relax its strain, separate or take another structure, is untested. Each bulk layer keeps a centre of inversion, so a ferroelectric is calculated unpolarised. The superlattice's free planes can polarise. In five junctions with a titanate, barring their moves in the plane changed the r²SCAN line-up by up to 0.05 eV. Relaxed in the DFT code's r²SCAN, eleven alloys' lattice constants lay from 0.1% below to 0.8% above the interpolated ones, so an alloy's strains can be out by that much. Two B cations in equal amounts are in rock-salt order, whose gap may be far from a random alloy's. The layers share an AO plane at one interface and a BO₂ plane at the other, and the barriers are the mean of the two. Those planes leave no charge even where the cations' valences differ, so any electron gas is left out.", "definitions": "The barrier for electrons is the second layer's conduction edge less the first's, and that for holes is the first's valence edge less the second's. Of the four methods, the last is the result, and the only one that the check against measurements speaks of. The substrate only sets the lattice in the plane. Strain is positive under tension, against a lattice that in an alloy is interpolated linearly between calculated ones.", "barriers_from_the_first_layer_into_the_second_eV": {"r²SCAN": {"electrons": -2.939, "holes": -0.465}, "HSE06": {"electrons": -3.186, "holes": -0.338}, "dielectric-dependent hybrid": {"electrons": -3.293, "holes": -0.485}, "that hybrid with spin–orbit coupling": {"electrons": -3.292, "holes": -0.487}}, "calculated_alignment": "straddling (type I)", "layers": [{"material": "CaSn₀.₅Ti₀.₅O₃", "is_an_ordered_model_of_an_alloy": true, "strains_along_the_cell_vectors_in_the_plane_percent": [0.0, 0.0], "principal_strains_in_the_plane_percent": [0.0, 0.0], "strain_along_the_growth_percent": -0.08, "mean_bonds_A": {"Sn–O": 2.055, "Ti–O": 1.963}, "mean_B_O_B_angles_degrees": {"in the plane": 150.7, "across the plane": 150.2}, "electronic_permittivity_r2scan": 4.56, "share_of_exact_exchange": 0.219, "orbitals_of_the_edges_r2scan": {"valence": {"O 2p": 0.989}, "conduction": {"O 2s": 0.061, "O 2p": 0.091, "Sn 5s": 0.146, "Ti 3d": 0.697}}, "gap_eV": {"r²SCAN": 3.724, "HSE06": 4.869, "dielectric-dependent hybrid": 5.318, "that hybrid with spin–orbit coupling": 5.315}, "structure_before_relaxing_A": {"symbols": ["O", "O", "O", "O", "O", "O", "O", "O", "O", "O", "O", "O", "Sn", "Ti", "Ti", "Sn", "Ca", "Ca", "Ca", "Ca"], "cell": [[5.497, 0.0, 0.0], [0.0, 5.497, 0.0], [0.0, 0.0, 7.774]], "positions": [[1.236825, 1.511675, -0.194348], [3.985325, 1.236825, 0.194348], [1.511675, 4.260175, -0.194348], [4.260175, 3.985325, 0.194348], [0.274852, 0.0, 1.9435], [2.473648, 2.7485, 1.9435], [1.236825, 1.511675, 4.081348], [3.985325, 1.236825, 3.692652], [1.511675, 4.260175, 4.081348], [4.260175, 3.985325, 3.692652], [-0.274852, 0.0, 5.8305], [3.023352, 2.7485, 5.8305], [0.0, 0.0, 0.0], [2.7485, 2.7485, 0.0], [0.0, 0.0, 3.887], [2.7485, 2.7485, 3.887], [2.7485, 0.0, 1.9435], [0.0, 2.7485, 1.9435], [2.7485, 0.0, 5.8305], [0.0, 2.7485, 5.8305]]}, "structure_after_relaxing_A": {"symbols": ["O", "O", "O", "O", "O", "O", "O", "O", "O", "O", "O", "O", "Sn", "Ti", "Ti", "Sn", "Ca", "Ca", "Ca", "Ca"], "cell": [[5.497, 0.0, 0.0], [0.0, 5.497, 0.0], [-0.022662, 0.0, 7.768138]], "positions": [[1.138832, 1.650521, 7.406969], [3.835299, 1.158253, 0.372448], [1.639039, 4.338747, 7.39569], [4.335506, 3.846479, 0.361169], [0.48983, 0.146921, 1.989623], [2.247339, 2.895421, 1.894446], [1.075468, 1.590247, 4.256517], [3.898663, 1.097979, 3.5229], [1.575675, 4.399021, 4.245238], [4.39887, 3.906753, 3.511621], [4.984508, -0.146921, 5.778515], [3.226999, 2.601579, 5.873693], [0.0, 0.0, 0.0], [2.7485, 2.7485, -0.0], [-0.011331, 0.0, 3.884069], [2.737169, 2.7485, 3.884069], [2.794833, -0.243593, 1.940852], [-0.057664, 2.504907, 1.943217], [2.679505, 0.243593, 5.827286], [0.035002, 2.992093, 5.824921]]}}, {"material": "Ba₀.₅Sr₀.₅GeO₃", "is_an_ordered_model_of_an_alloy": true, "strains_along_the_cell_vectors_in_the_plane_percent": [0.68, 0.68], "principal_strains_in_the_plane_percent": [0.68, 0.68], "strain_along_the_growth_percent": -0.76, "mean_bonds_A": {"Ge–O": 1.935}, "mean_B_O_B_angles_degrees": {"in the plane": 177.1, "across the plane": 180.0}, "electronic_permittivity_r2scan": 5.03, "share_of_exact_exchange": 0.199, "orbitals_of_the_edges_r2scan": {"valence": {"O 2p": 1.0}, "conduction": {"O 2s": 0.239, "Ge 4s": 0.752}}, "gap_eV": {"r²SCAN": 0.319, "HSE06": 1.345, "dielectric-dependent hybrid": 1.54, "that hybrid with spin–orbit coupling": 1.536}, "structure_before_relaxing_A": {"symbols": ["O", "O", "O", "O", "O", "O", "O", "O", "O", "O", "O", "O", "Ge", "Ge", "Ge", "Ge", "Ba", "Sr", "Ba", "Sr"], "cell": [[5.497, 0.0, 0.0], [0.0, 5.497, 0.0], [0.0, 0.0, 7.689776]], "positions": [[1.236825, 1.511675, -0.192259], [3.985325, 1.236825, 0.192259], [1.511675, 4.260175, -0.192259], [4.260175, 3.985325, 0.192259], [0.274828, 0.0, 1.922444], [2.473672, 2.7485, 1.922444], [1.236825, 1.511675, 4.037148], [3.985325, 1.236825, 3.652629], [1.511675, 4.260175, 4.037148], [4.260175, 3.985325, 3.652629], [-0.274828, 0.0, 5.767332], [3.023328, 2.7485, 5.767332], [0.0, 0.0, 0.0], [2.7485, 2.7485, 0.0], [0.0, 0.0, 3.844888], [2.7485, 2.7485, 3.844888], [2.7485, 0.0, 1.922444], [0.0, 2.7485, 1.922444], [2.7485, 0.0, 5.767332], [0.0, 2.7485, 5.767332]]}, "structure_after_relaxing_A": {"symbols": ["O", "O", "O", "O", "O", "O", "O", "O", "O", "O", "O", "O", "Ge", "Ge", "Ge", "Ge", "Ba", "Sr", "Ba", "Sr"], "cell": [[5.497, 0.0, 0.0], [0.0, 5.497, 0.0], [0.0, 0.0, 7.662655]], "positions": [[1.340076, 1.40846, 7.662519], [4.157358, 1.408816, 0.000662], [1.339642, 4.088184, 7.661993], [4.156924, 4.08854, 0.000136], [0.000487, -0.000535, 1.915664], [2.747712, 2.748916, 1.915664], [1.340076, 1.40846, 3.831464], [4.157358, 1.408816, 3.830666], [1.339642, 4.088184, 3.831989], [4.156924, 4.08854, 3.831191], [5.496513, 0.000535, 5.746991], [2.749288, 2.748084, 5.746991], [-0.0, 0.0, 0.0], [2.7485, 2.7485, 0.0], [-0.0, 0.0, 3.831328], [2.7485, 2.7485, 3.831328], [2.748516, 0.000106, 1.915664], [3e-06, 2.748721, 1.915664], [2.748484, -0.000106, 5.746991], [-3e-06, 2.748279, 5.746991]]}}], "superlattice": {"thicknesses_A": {"Ba₀.₅Sr₀.₅GeO₃": 21.1, "CaSn₀.₅Ti₀.₅O₃": 25.2}, "atoms_held": [1, 3, 6, 8, 11, 14, 17, 20, 23, 26, 29, 31, 34, 36, 39, 42, 45, 48, 51, 53, 56, 59, 63, 66, 70, 73, 76, 79, 82, 85, 89, 92, 95, 98, 102, 105, 108, 111, 115, 118], "structure_before_relaxing_A": {"symbols": ["O", "O", "O", "O", "O", "O", "O", "O", "O", "O", "O", "O", "O", "O", "O", "O", "O", "O", "O", "O", "O", "O", "O", "O", "O", "O", "O", "O", "O", "O", "O", "O", "O", "Ge", "Ge", "Ge", "Ge", "Ge", "Ge", "Ge", "Ge", "Ge", "Ge", "Ge", "Ba", "Ba", "Ba", "Sr", "Sr", "Sr", "Ba", "Ba", "Sr", "Sr", "Sr", "O", "O", "O", "O", "O", "O", "O", "O", "O", "O", "O", "O", "O", "O", "O", "O", "O", "O", "O", "O", "O", "O", "O", "O", "O", "O", "O", "O", "O", "O", "O", "O", "O", "O", "O", "O", "O", "O", "O", "Sn", "Sn", "Sn", "Ti", "Ti", "Ti", "Ti", "Ti", "Ti", "Ti", "Sn", "Sn", "Sn", "Ca", "Ca", "Ca", "Ca", "Ca", "Ca", "Ca", "Ca", "Ca", "Ca", "Ca", "Ca", "Ca"], "cell": [[5.497, 0.0, 0.0], [0.0, 5.497, 0.0], [-0.073652, 0.0, 46.31875]], "positions": [[1.266424, 1.40846, 46.318614], [1.340076, 1.40846, 7.662519], [1.340076, 1.40846, 15.325174], [4.157358, 1.408816, 7.663317], [4.157358, 1.408816, 15.325972], [1.26599, 4.088184, 46.318088], [1.339642, 4.088184, 7.661993], [1.339642, 4.088184, 15.324648], [4.156924, 4.08854, 7.662791], [4.156924, 4.08854, 15.325446], [0.000487, 5.496465, 1.915664], [0.000487, 5.496465, 9.578319], [0.000487, 5.496465, 17.240974], [2.747712, 2.748916, 1.915664], [2.747712, 2.748916, 9.578319], [2.747712, 2.748916, 17.240974], [1.340076, 1.40846, 3.831464], [1.340076, 1.40846, 11.494119], [1.340076, 1.40846, 19.156774], [4.157358, 1.408816, 3.830666], [4.157358, 1.408816, 11.493321], [4.157358, 1.408816, 19.155976], [1.339642, 4.088184, 3.831989], [1.339642, 4.088184, 11.494644], [1.339642, 4.088184, 19.157299], [4.156924, 4.08854, 3.831191], [4.156924, 4.08854, 11.493846], [4.156924, 4.08854, 19.156501], [-0.000487, 0.000535, 5.746991], [-0.000487, 0.000535, 13.409646], [2.749288, 2.748084, 5.746991], [2.749288, 2.748084, 13.409646], [2.749288, 2.748084, 21.072301], [-0.0, -0.0, -0.0], [-0.0, -0.0, 7.662655], [-0.0, -0.0, 15.32531], [2.7485, 2.7485, 7.662655], [2.7485, 2.7485, 15.32531], [-0.0, -0.0, 3.831328], [-0.0, -0.0, 11.493983], [-0.0, -0.0, 19.156638], [2.7485, 2.7485, 3.831328], [2.7485, 2.7485, 11.493983], [2.7485, 2.7485, 19.156638], [2.748516, 0.000106, 1.915664], [2.748516, 0.000106, 9.578319], [2.748516, 0.000106, 17.240974], [3e-06, 2.748721, 1.915664], [3e-06, 2.748721, 9.578319], [3e-06, 2.748721, 17.240974], [2.748484, 5.496894, 5.746991], [2.748484, 5.496894, 13.409646], [-3e-06, 2.748279, 5.746991], [-3e-06, 2.748279, 13.409646], [-3e-06, 2.748279, 21.072301], [1.155828, 1.650521, 22.653167], [1.133166, 1.650521, 30.421305], [1.110504, 1.650521, 38.189443], [3.829634, 1.158253, 23.386784], [3.806972, 1.158253, 31.154922], [3.78431, 1.158253, 38.92306], [3.835299, 1.158253, 0.372448], [1.656036, 4.338747, 22.641888], [1.633374, 4.338747, 30.410026], [1.610712, 4.338747, 38.178164], [4.32984, 3.846479, 23.375505], [4.307178, 3.846479, 31.143643], [4.284516, 3.846479, 38.911781], [4.335506, 3.846479, 0.361169], [0.484164, 0.146921, 25.003959], [0.461502, 0.146921, 32.772097], [0.43884, 0.146921, 40.540235], [2.241674, 2.895421, 24.908782], [2.219012, 2.895421, 32.67692], [2.19635, 2.895421, 40.445058], [1.069803, 1.590247, 27.270853], [1.04714, 1.590247, 35.038991], [1.024479, 1.590247, 42.807129], [3.892997, 1.097979, 26.537236], [3.870335, 1.097979, 34.305374], [3.847673, 1.097979, 42.073512], [1.570009, 4.399021, 27.259574], [1.547347, 4.399021, 35.027712], [1.524686, 4.399021, 42.79585], [4.393204, 3.906753, 26.525957], [4.370542, 3.906753, 34.294095], [4.34788, 3.906753, 42.062233], [5.001504, 5.350079, 21.024713], [4.978843, 5.350079, 28.792851], [4.95618, 5.350079, 36.560989], [4.933518, 5.350079, 44.329127], [3.221334, 2.601579, 28.888029], [3.198672, 2.601579, 36.656167], [3.17601, 2.601579, 44.424305], [-0.005666, -0.0, 23.014336], [-0.028328, -0.0, 30.782474], [-0.05099, -0.0, 38.550612], [2.742834, 2.7485, 23.014336], [2.720172, 2.7485, 30.782474], [2.69751, 2.7485, 38.550612], [2.7485, 2.7485, -0.0], [-0.016997, -0.0, 26.898405], [-0.039659, -0.0, 34.666543], [-0.062321, -0.0, 42.434681], [2.731504, 2.7485, 26.898405], [2.708842, 2.7485, 34.666543], [2.68618, 2.7485, 42.434681], [2.789168, 5.253407, 24.955188], [2.766506, 5.253407, 32.723326], [2.743844, 5.253407, 40.491464], [5.43367, 2.504907, 24.957553], [5.411008, 2.504907, 32.725691], [5.388347, 2.504907, 40.493829], [2.696501, 0.243593, 21.073484], [2.673839, 0.243593, 28.841622], [2.651177, 0.243593, 36.60976], [2.628516, 0.243593, 44.377898], [0.029336, 2.992093, 28.839257], [0.006674, 2.992093, 36.607395], [-0.015988, 2.992093, 44.375533]]}, "structure_after_relaxing_A": {"symbols": ["O", "O", "O", "O", "O", "O", "O", "O", "O", "O", "O", "O", "O", "O", "O", "O", "O", "O", "O", "O", "O", "O", "O", "O", "O", "O", "O", "O", "O", "O", "O", "O", "O", "Ge", "Ge", "Ge", "Ge", "Ge", "Ge", "Ge", "Ge", "Ge", "Ge", "Ge", "Ba", "Ba", "Ba", "Sr", "Sr", "Sr", "Ba", "Ba", "Sr", "Sr", "Sr", "O", "O", "O", "O", "O", "O", "O", "O", "O", "O", "O", "O", "O", "O", "O", "O", "O", "O", "O", "O", "O", "O", "O", "O", "O", "O", "O", "O", "O", "O", "O", "O", "O", "O", "O", "O", "O", "O", "O", "Sn", "Sn", "Sn", "Ti", "Ti", "Ti", "Ti", "Ti", "Ti", "Ti", "Sn", "Sn", "Sn", "Ca", "Ca", "Ca", "Ca", "Ca", "Ca", "Ca", "Ca", "Ca", "Ca", "Ca", "Ca", "Ca"], "cell": [[5.497, 0.0, 0.0], [0.0, 5.497, 0.0], [-0.073652, 0.0, 46.31875]], "positions": [[1.240927, 1.373917, 46.081758], [1.340076, 1.40846, 7.662519], [1.330781, 1.408785, 15.307992], [4.157358, 1.408816, 7.663317], [4.151843, 1.411279, 15.357257], [1.317714, 4.171476, 46.085112], [1.339642, 4.088184, 7.661993], [1.332769, 4.088479, 15.296725], [4.156924, 4.08854, 7.662791], [4.15057, 4.08484, 15.348574], [0.078714, 5.493061, 1.899307], [0.000487, 5.496465, 9.578319], [0.054541, 5.473019, 17.2408], [2.664996, 2.745264, 1.945535], [2.747712, 2.748916, 9.578319], [2.638498, 2.758594, 17.248668], [1.338778, 1.399767, 3.854335], [1.340076, 1.40846, 11.494119], [1.379447, 1.356826, 19.285291], [4.162081, 1.405885, 3.794006], [4.157358, 1.408816, 11.493321], [4.157332, 1.406596, 19.047742], [1.33442, 4.086337, 3.855175], [1.339642, 4.088184, 11.494644], [1.394556, 4.140497, 19.318177], [4.158322, 4.091413, 3.792936], [4.156924, 4.08854, 11.493846], [4.132728, 4.109178, 19.098174], [-0.013098, -0.001188, 5.750084], [-0.000487, 0.000535, 13.409646], [2.770859, 2.747246, 5.742255], [2.749288, 2.748084, 13.409646], [2.942186, 2.638108, 21.016645], [0.001602, 0.019713, -0.081111], [0.0, 0.0, 7.662655], [0.003861, -0.001418, 15.324391], [2.7485, 2.7485, 7.662655], [2.733674, 2.750712, 15.327402], [0.010123, -0.002502, 3.819858], [0.0, 0.0, 11.493983], [-0.017242, 0.015839, 19.155464], [2.738811, 2.748003, 3.831296], [2.7485, 2.7485, 11.493983], [2.774961, 2.760848, 19.171576], [2.751204, 0.003931, 1.907138], [2.748516, 0.000106, 9.578319], [2.74319, 0.003189, 17.243715], [0.012529, 2.741332, 1.946398], [3e-06, 2.748721, 9.578319], [-0.00214, 2.753657, 17.22397], [2.751253, 5.496228, 5.744139], [2.748484, 5.496894, 13.409646], [-0.004469, 2.74727, 5.749501], [-3e-06, 2.748279, 13.409646], [-0.00856, 2.793898, 20.982019], [1.166009, 1.664719, 22.832694], [1.133166, 1.650521, 30.421305], [1.113508, 1.646713, 38.1873], [3.87559, 1.168224, 23.274812], [3.806972, 1.158253, 31.154922], [3.783932, 1.163195, 38.934687], [4.148044, 1.3358, 0.05345], [1.74728, 4.401668, 22.683745], [1.633374, 4.338747, 30.410026], [1.606803, 4.338405, 38.175502], [4.376863, 3.82826, 23.276903], [4.307178, 3.846479, 31.143643], [4.28237, 3.84857, 38.92178], [4.208999, 4.083755, 0.073311], [0.479977, 0.113165, 25.015588], [0.461502, 0.146921, 32.772097], [0.423173, 0.15057, 40.551727], [2.296559, 2.91615, 24.900853], [2.219012, 2.895421, 32.67692], [2.187115, 2.902761, 40.435169], [1.0834, 1.591127, 27.254913], [1.04714, 1.590247, 35.038991], [0.970009, 1.643655, 42.778007], [3.901813, 1.0984, 26.515443], [3.870335, 1.097979, 34.305374], [3.815413, 1.083792, 42.138626], [1.576502, 4.392773, 27.269992], [1.547347, 4.399021, 35.027712], [1.562436, 4.448724, 42.760313], [4.411442, 3.900397, 26.527469], [4.370542, 3.906753, 34.294095], [4.346389, 3.908121, 42.119977], [5.200783, 5.512838, 20.992561], [4.981139, 5.354876, 28.792299], [4.95618, 5.350079, 36.560989], [5.08015, 5.401561, 44.388391], [3.228585, 2.597487, 28.888992], [3.198672, 2.601579, 36.656167], [3.035563, 2.670005, 44.400227], [0.045583, -0.032056, 23.022109], [-0.028328, 0.0, 30.782474], [-0.053912, 0.002313, 38.556142], [2.70998, 2.72907, 23.005537], [2.720172, 2.7485, 30.782474], [2.696165, 2.753282, 38.543085], [2.826439, 2.77916, -0.055362], [-0.009271, -0.004424, 26.898583], [-0.039659, 0.0, 34.666543], [-0.03585, -0.010748, 42.459767], [2.748659, 2.753341, 26.897867], [2.708842, 2.7485, 34.666543], [2.655968, 2.742905, 42.407512], [2.809218, 5.271125, 24.896711], [2.766506, 5.253407, 32.723326], [2.741566, 5.261812, 40.511189], [5.456425, 2.501813, 24.939225], [5.411008, 2.504907, 32.725691], [5.374556, 2.502497, 40.52371], [2.780652, 0.095291, 20.922345], [2.675586, 0.244382, 28.839436], [2.651177, 0.243593, 36.60976], [2.684008, 0.157621, 44.434533], [0.039553, 2.991822, 28.829265], [0.006674, 2.992093, 36.607395], [-0.064415, 2.881974, 44.482697]]}}, "run_times": ["r²SCAN relaxation of a strained layer in the DFT code, 4 runs (20 atoms): 26 to 55 s each on 16 vCPUs (AMD EPYC, Intel Xeon).", "r²SCAN bands and permittivity of a strained layer in the DFT code, 2 runs (20 atoms): 69 to 127 s each on 16 vCPUs (AMD EPYC, Intel Xeon).", "r²SCAN, HSE06, dielectric-dependent hybrid and spin–orbit levels of a strained layer in the DFT code, 2 runs (20 atoms): 140 to 160 s each on 16 vCPUs (Intel Xeon).", "r²SCAN relaxation of the superlattice (120 atoms): 366 s on 16 vCPUs (Intel Xeon)."]}